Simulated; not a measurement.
{"material": "ZnO with Ca on 8.33% of the cation sites, stress-free", "wanted": "its permittivity, stiffness and piezoelectric constants", "series": ["ZnO with 4 X on cation sites, in a cell of 48 formula units, stress-free: the element X changes", "ZnO with n Ca on cation sites, in a cell of 48 formula units, stress-free: the number n changes", "Wurtzites with 4 Ca on cation sites, in a cell of 48 formula units, stress-free: the host changes"], "method": "Plane-wave PAW DFT in our DFT code, at 0 K, in a neutral periodic cell of 48 formula units, Zn44Ca4O48, with a smooth cutoff centred at 570 eV (510 in HSE06). Structures were searched with the learned potential PET-MAD, and relaxed on the forces of r²SCAN+rVV10. The cations are in one fixed quasi-random arrangement. The cell's a and c are relaxed, and it keeps its hexagonal shape. Values in r²SCAN, PBEsol, LDA and HSE06 are each relaxed again in that functional, on its own lattice. Gaps are between the last filled and the first empty level on four k-points that include Γ, after a search for lower electronic states. Optical permittivities and Born charges are by perturbation theory, on k-points that our DFT code refines. The ions' harmonic response, the stiffness and the Berry phases are by finite differences on a shifted 2×2×2 k-mesh, and in HSE06 on those four points.", "definitions": "Permittivities are relative and at fixed strain, stiffnesses are at fixed field, and piezoelectric constants are the proper ones. All are those of one domain, with no part from moving walls, hopping defects or a change of phase. Axis 3 is c, from a cation to the anion that it bonds along c, and the tensors are averaged about it. d33f = e33/C33 and e31f = e31 − e33·C13/C33 are a clamped film's, kt² = e33²/(e33² + ε₀·ε33·C33), and the sound speed is the longitudinal one at open circuit. The effective polar frequency is that at which one vibration with all the Born charges' strength would give the ions' part of the permittivity. The shifts are means along axis 3, for a field or a strain along it, and linearity is tested only there. Coordinations are Hoppe's effective ones.", "known_errors": ["Mean errors of r²SCAN+rVV10 against measurements at room temperature, with marks that were set beforehand: undoped wurtzites' stiffness, 5% on 15 values (mark 10%); undoped wurtzites' piezoelectric constants, 17% on 6 values (mark 20%); undoped wurtzites' static permittivity, 8% on 5 values (mark 15%); d33 in wurtzite alloys other than AlScN, 57% on 4 values (mark 30%), which misses; their gain in d33, 37% on 6 changes with doping (mark 50%); wurtzites' optical permittivity, 12% on 11 values (mark 10%) and 37% on 5 changes with doping (mark 50%), which misses.", "For ZnO and its alloys alone, the sizes were off by these amounts: static permittivity +12 to +18% (2 values); constants e +9 to +43% (3 values); constants d +71 to +122% (2 values); stiffness −19 to +14% (5 values); optical permittivity +13 to +20% (7 values).", "Most alloys' measured values are films' or resonators', and laboratories differ by up to about half, so that error may not all be the method's. Strained films, GaN's piezoelectric constants and hosts other than AlN, GaN and ZnO weren't checked against measurements.", "Against denser k-meshes, in three alloys, the semilocal permittivities, stiffnesses and e33 moved by 0.2% at most, and the shears' e by under 2%.", "In 8 polar cells VASP, along our DFT code's patterns of shifts, differed on average by 12.6% in the ions' part of ε33, 1.2% in e33 and 0.3% in C33.", "In 12 nitride alloys, the standard deviation between two or three quasi-random arrangements was 0 to 8% in e33, 1 to 12% in d33f and 0 to 5% in ε33."], "phases": {"wurtzite": {"static_permittivity_33": {"r²SCAN+rVV10": 9.66, "r²SCAN": 9.78, "PBEsol": 10.71, "LDA": 10.05, "HSE06": 9.26}, "static_permittivity_11": {"r²SCAN+rVV10": 8.54, "r²SCAN": 8.64, "PBEsol": 9.56, "LDA": 9.0, "HSE06": 8.08}, "optical_permittivity_33": {"r²SCAN+rVV10": 4.26, "r²SCAN": 4.22, "PBEsol": 4.94, "LDA": 4.8, "HSE06": 3.7}, "optical_permittivity_11": {"r²SCAN+rVV10": 4.21, "r²SCAN": 4.16, "PBEsol": 4.86, "LDA": 4.72, "HSE06": 3.65}, "e33_C_per_m2": {"r²SCAN+rVV10": 1.5, "r²SCAN": 1.43, "PBEsol": 1.39, "LDA": 1.47, "HSE06": 1.31}, "e31_C_per_m2": {"r²SCAN+rVV10": -0.66, "r²SCAN": -0.63, "PBEsol": -0.63, "LDA": -0.67, "HSE06": -0.57}, "e15_C_per_m2": {"r²SCAN+rVV10": -0.5, "r²SCAN": -0.47, "PBEsol": -0.46, "LDA": -0.5, "HSE06": -0.41}, "d33_pm_per_V": {"r²SCAN+rVV10": 18.8, "r²SCAN": 17.0, "PBEsol": 16.5, "LDA": 16.9, "HSE06": 14.0}, "d31_pm_per_V": {"r²SCAN+rVV10": -8.6, "r²SCAN": -7.8, "PBEsol": -7.7, "LDA": -7.9, "HSE06": -6.4}, "d15_pm_per_V": {"r²SCAN+rVV10": -14.0, "r²SCAN": -12.6, "PBEsol": -13.3, "LDA": -13.7, "HSE06": -10.0}, "d33f_pm_per_V": {"r²SCAN+rVV10": 8.12, "r²SCAN": 7.74, "PBEsol": 7.54, "LDA": 7.35, "HSE06": 7.02}, "e31f_C_per_m2": {"r²SCAN+rVV10": -1.6, "r²SCAN": -1.48, "PBEsol": -1.43, "LDA": -1.56, "HSE06": -1.29}, "thickness_coupling_kt2_percent": {"r²SCAN+rVV10": 12.5, "r²SCAN": 11.4, "PBEsol": 9.9, "LDA": 10.8, "HSE06": 10.1}, "C33_GPa": {"r²SCAN+rVV10": 185, "r²SCAN": 185, "PBEsol": 184, "LDA": 200, "HSE06": 187}, "C11_GPa": {"r²SCAN+rVV10": 198, "r²SCAN": 197, "PBEsol": 191, "LDA": 208, "HSE06": 200}, "C12_GPa": {"r²SCAN+rVV10": 129, "r²SCAN": 124, "PBEsol": 119, "LDA": 134, "HSE06": 116}, "C13_GPa": {"r²SCAN+rVV10": 115, "r²SCAN": 110, "PBEsol": 107, "LDA": 120, "HSE06": 103}, "C44_GPa": {"r²SCAN+rVV10": 35, "r²SCAN": 37, "PBEsol": 35, "LDA": 36, "HSE06": 41}, "sound_speed_along_c_km_per_s": {"r²SCAN+rVV10": 6.23, "r²SCAN": 6.22, "PBEsol": 6.13, "LDA": 6.31, "HSE06": 6.24}, "gap_eV": {"r²SCAN+rVV10": 1.45, "r²SCAN": 1.5, "PBEsol": 0.98, "LDA": 1.06, "HSE06": 2.74}, "lattice_constants_A": {"r²SCAN+rVV10": [3.271, 5.207], "r²SCAN": [3.281, 5.224], "PBEsol": [3.272, 5.229], "LDA": [3.231, 5.165], "HSE06": [3.293, 5.241]}, "what_explains_them_in_r²SCAN+rVV10": {"c_over_a": 1.592, "mean_u": 0.3834, "least_and_most_buckling_of_a_column_A": [0.47, 0.65], "volume_per_cation_site_A3": 24.13, "density_g_per_cm3": 5.455, "by_element": {"Zn": {"coordination": 4.0, "bond_A": 1.971, "bader_charge_e": 1.28, "born_charge_11_33_e": [2.07, 2.11], "shift_against_O_pm_per_MV_per_cm": 0.32, "shift_against_O_pm_per_percent_of_strain": 1.25}, "Ca": {"coordination": 4.0, "bond_A": 2.199, "bader_charge_e": 1.54, "born_charge_11_33_e": [2.28, 2.36], "shift_against_O_pm_per_MV_per_cm": 0.54, "shift_against_O_pm_per_percent_of_strain": 4.13}, "O": {"coordination": 3.9, "bond_A": 1.979, "bader_charge_e": -1.3, "born_charge_11_33_e": [-2.09, -2.13]}}, "effective_polar_frequency_11_33_per_cm": [402, 368], "ions'_part_of_the_permittivity_33": {"linear": 5.39, "between fields of ±1 MV/cm": 5.39}, "with_the_ions_clamped": {"e33_C_per_m2": -0.64, "C33_GPa": 290}, "ions'_part_of_e33_C_per_m2": {"linear": 2.15, "between strains of ±0.5%": 2.15}}}}, "changes": {"from": "ZnO, stress-free", "the wurtzite phase's static permittivity along c": {"r²SCAN+rVV10": 0.14, "r²SCAN": 0.13, "PBEsol": -0.15, "LDA": -0.06, "HSE06": 0.22, "methods_agree_on_the_sign": "no"}, "the wurtzite phase's e33, in C/m²": {"r²SCAN+rVV10": 0.17, "r²SCAN": 0.17, "PBEsol": 0.14, "LDA": 0.15, "HSE06": 0.15, "methods_agree_on_the_sign": "yes"}, "the wurtzite phase's d33 with its plane clamped, in pm/V": {"r²SCAN+rVV10": 2.17, "r²SCAN": 2.03, "PBEsol": 1.79, "LDA": 1.84, "HSE06": 1.72, "methods_agree_on_the_sign": "yes"}, "the wurtzite phase's thickness coupling kt², in %": {"r²SCAN+rVV10": 3.9, "r²SCAN": 3.6, "PBEsol": 3.0, "LDA": 3.3, "HSE06": 3.0, "methods_agree_on_the_sign": "yes"}, "the wurtzite phase's C33, in GPa": {"r²SCAN+rVV10": -38, "r²SCAN": -36, "PBEsol": -33, "LDA": -39, "HSE06": -32, "methods_agree_on_the_sign": "yes"}}, "r²SCAN+rVV10_structure_of_the_wurtzite_phase": {"cell_A": [[9.814, 0.0, 0.0], [0.0, 11.332, 0.0], [0.0, 0.0, 10.415]], "fractional_positions": {"Zn": "0.9993 0.0027 0.9990; 0.1655 0.2502 0.9966; 0.0024 0.1678 0.2525; 0.1578 0.4150 0.2448; 0.9937 0.9996 0.5014; 0.1603 0.2517 0.5033; 0.0000 0.1679 0.7489; 0.1648 0.4186 0.7550; 0.9984 0.5008 0.9988; 0.1649 0.7489 0.9977; 0.0024 0.6670 0.2511; 0.1596 0.9151 0.2437; 0.9924 0.4984 0.5024; 0.1581 0.7531 0.5010; 0.0007 0.6647 0.7483; 0.1629 0.9163 0.7564; 0.3325 0.0001 0.0052; 0.5009 0.2465 0.0049; 0.3289 0.1723 0.2473; 0.5065 0.4082 0.2508; 0.5060 0.2447 0.4965; 0.3307 0.1604 0.7541; 0.3318 0.5018 0.0151; 0.4964 0.7519 0.9915; 0.3297 0.6781 0.2482; 0.5021 0.9207 0.2442; 0.5055 0.7533 0.5088; 0.3278 0.6689 0.7513; 0.5004 0.9177 0.7543; 0.6686 0.0008 0.9989; 0.8340 0.2486 0.0006; 0.6706 0.1641 0.2500; 0.8370 0.4107 0.2507; 0.6738 0.9974 0.5005; 0.8331 0.2485 0.5001; 0.6691 0.1597 0.7495; 0.8387 0.4140 0.7518; 0.6691 0.4965 0.0011; 0.8390 0.7533 0.9963; 0.8389 0.9214 0.2495; 0.6764 0.4995 0.5054; 0.8352 0.7502 0.5050; 0.6717 0.6700 0.7542; 0.8365 0.9177 0.7503", "Ca": "0.3325 0.9988 0.4901; 0.4986 0.4124 0.7504; 0.3279 0.5041 0.4765; 0.6668 0.6699 0.2456", "O": "0.0005 0.0059 0.1875; 0.1639 0.2513 0.1858; 0.9983 0.1642 0.4428; 0.1413 0.4082 0.4317; 0.0010 0.0019 0.6918; 0.1682 0.2510 0.6947; 0.9999 0.1678 0.9385; 0.1683 0.4187 0.9466; 0.9959 0.5023 0.1883; 0.1631 0.7500 0.1864; 0.9974 0.6631 0.4419; 0.1444 0.9111 0.4313; 0.0004 0.4990 0.6921; 0.1632 0.7531 0.6914; 0.0007 0.6653 0.9377; 0.1661 0.9169 0.9464; 0.3299 0.0029 0.1989; 0.5019 0.2435 0.1936; 0.3301 0.1867 0.4351; 0.5204 0.4093 0.4430; 0.3305 0.9947 0.7033; 0.4994 0.2273 0.6848; 0.3333 0.1663 0.9447; 0.4962 0.4159 0.9625; 0.3342 0.5018 0.2114; 0.4840 0.7609 0.1783; 0.3335 0.6948 0.4367; 0.5212 0.9099 0.4321; 0.3173 0.5083 0.6891; 0.5000 0.7495 0.6999; 0.3310 0.6638 0.9425; 0.5000 0.9205 0.9437; 0.6706 0.9998 0.1881; 0.8359 0.2462 0.1903; 0.6715 0.1615 0.4397; 0.8332 0.4123 0.4400; 0.6684 0.9946 0.6909; 0.8320 0.2485 0.6911; 0.6671 0.1674 0.9401; 0.8347 0.4143 0.9412; 0.6704 0.4841 0.1883; 0.8521 0.7607 0.1838; 0.6683 0.6656 0.4580; 0.8346 0.9128 0.4394; 0.6837 0.5073 0.6940; 0.8370 0.7524 0.6949; 0.6684 0.6665 0.9484; 0.8344 0.9192 0.9393"}}, "run_times": ["one phase's search with PET-MAD, and its r²SCAN+rVV10 relaxations in our DFT code, 2 runs (96 atoms): 113 to 169 s each on 4 vCPUs (AMD EPYC).", "r²SCAN+rVV10 relaxations and responses to fields and strains, for 1 phase, in our DFT code (96 atoms): 7,630 s on 16 vCPUs (Intel Xeon).", "the phases relaxed again in r²SCAN, in our DFT code, with steps from PET-MAD (96 atoms): 65 s on 8 vCPUs (Intel Xeon).", "r²SCAN relaxations and responses to fields and strains, for 1 phase, in our DFT code (96 atoms): 3,046 s on 16 vCPUs (Intel Xeon).", "the phases relaxed again in PBEsol, in our DFT code, with steps from PET-MAD (96 atoms): 88 s on 8 vCPUs (Intel Xeon).", "PBEsol relaxations and responses to fields and strains, for 1 phase, in our DFT code (96 atoms): 7,035 s on 16 vCPUs (Intel Xeon).", "the phases relaxed again in LDA, in our DFT code, with steps from PET-MAD (96 atoms): 49 s on 8 vCPUs (Intel Xeon).", "LDA relaxations and responses to fields and strains, for 1 phase, in our DFT code (96 atoms): 10,006 s on 16 vCPUs (Intel Xeon).", "HSE06 relaxations and responses to fields and strains, for 1 phase, in our DFT code (96 atoms): 11,969 s on 16 vCPUs (Intel Xeon)."]}